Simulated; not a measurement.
{"formula": "CsAlH4", "space_group": "Pnma", "property": "band gap under pressure", "method": {"name": "r²SCAN, from cells of slightly less and more volume with the shape and atoms relaxed, at 0 K", "program": "dft", "known_error": "In our tests of r²SCAN on nine mostly stiff crystals without moments, the gap's dE/d ln V was on average 1.0 eV from the measured one and its dE/dP 7 meV per GPa, though a soft crystal's error per GPa can be many times that."}, "notes": ["The remaining notes are on the crystal's structure and ground state.", "The gap in r²SCAN is typically 20 to 30% too narrow, by our tests."], "caution": "Some of these results are doubtful; see the notes after them.", "values": {"gap_slope_with_pressure_meV_per_GPa": -63.0, "gap_slope_with_log_volume_eV": 0.62, "least_direct_gap_slope_with_log_volume_eV": null, "hydrostatic_bulk_modulus_GPa": 9.8}, "structure": {"cell": {"a": 9.949, "b": 6.029, "c": 7.882}, "sites": [["Cs", "4c", 0.1809, 0.25, 0.1621], ["Al", "4c", 0.065, 0.25, 0.6847], ["H", "4c", 0.1902, 0.25, 0.5521], ["H", "4c", 0.4194, 0.25, 0.9088], ["H", "8d", 0.0785, 0.0324, 0.8064]], "relaxed_in": "r²SCAN", "starting_structure": "a calculated one from the Materials Cloud three-dimensional crystals database, as copied in the data set Massive Atomic Diversity"}, "ground_state": {"method": "r²SCAN", "program": "dft", "energy_above_hull_meV_per_atom": 0, "band_gap_eV": 5.51, "magnetic_order": "none"}, "notes_on_the_results": {"notes": ["With 2% less and more volume (steps of 0.02 in ln V), and the shape and atoms relaxed, the pressure changes by +0.20 and −0.19 GPa, which is a bulk modulus of 9.8 GPa. Each 1% of volume changes a by 0.29%, b by 0.33% and c by 0.38%.", "The r²SCAN gap changes by −13 meV when squeezed and by +12 meV when stretched, so dE/d ln V is 0.62 eV and dE/dP is −63.0 meV per GPa.", "The least direct gap changes by −30 meV when squeezed and by +12 meV when stretched. Those make no single slope. The squeezed side alone gives a dE/d ln V of 1.49 eV and the stretched side 0.59, and neither counts as a result.", "A slope of under 1 eV in the volume is within the method's error, so even its sign is unsure."]}, "run_times": {"this_property": ["r²SCAN relaxation in a fixed cell, 8 runs (24 atoms, 80 k-points): from 10 s (2 steps) to 19 s (5 steps) on 16 vCPUs (AMD EPYC), summing to 1.7 min.", "r²SCAN single point with band energies, 3 runs (24 atoms, 24 k-points): from 8 s (bands at 55 k-points) to 9 s (bands at 54 k-points) on 16 vCPUs (AMD EPYC), summing to 26 s.", "Together these used 34 vCPU-minutes."]}}